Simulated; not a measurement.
{"fragment": "AlF2", "formula": "AlF2", "face": "Pt(111)", "about": "Part of a network of reactions for the thermal atomic layer deposition of Pt on itself. The slab was cut from the crystal at rev-vdW-DF2's lattice (a = 3.954 Å), and is 6.8 Å thick, with its lowest 50% of atoms held. In rev-vdW-DF2's tests of this slab with Cl, CO and an adatom, a finer k-mesh than the energies' moved an energy of adsorption by up to 0.02 eV (1.5%), a wider cell (where the site was the same) by 0.03 eV (1.7%), and more held layers by 0.04 eV (2.7%), where the percentages are of those energies' mean size.", "method": "Plane-wave PAW DFT. rev-vdW-DF2 made the structures and vibrations, from starts that learned potentials proposed, and r²SCAN+rVV10, optB88-vdW and RPBE are single points on those structures. optB88-vdW is close kin to rev-vdW-DF2, so their agreement shows little, and RPBE has no dispersion, so it binds large fragments too weakly. A star marks what is adsorbed. Each fragment is alone in its cell on a clean face, where a film that grows is crowded and rough. Energies are electronic, with no zero-point energy unless they say so. The slab is Pt76, with its lowest 38 atoms held, in a cell of 1.29 nm² by 22.5 Å, with a dipole correction. Its k-mesh is 2×2 shifted for structures and 3×3 shifted for energies, which are extrapolated from a Gaussian smearing of 0.2 eV. Each energy had a search for lower electronic states. rev-vdW-DF2's also tested for a magnet, and the other methods have spin only where it found one. Free molecules and solids were relaxed in rev-vdW-DF2 too, in cells and meshes of their own, and each method has one cutoff for them and the slab. Atoms count as bonded within 1.22 times the sum of their covalent radii plus 0.1 Å, and hollows of different stacking aren't told apart. Wavenumbers are with the slab held still, so by the reduced mass the stretch of a bond to one of its atoms is too low, by up to about half where that atom is much the lighter.", "search": "The learned potential PET-MAD relaxed 112 starts, which were made by docking it at random sites. It then tried 64 changes to the lowest. Another learned potential relaxed 144 more starts. DFT relaxed 5 of the proposed structures.", "known_errors": ["Against 9 binding energies of H, O and small molecules on Ru, Rh and Ir, derived from measurements, the mean absolute error was 0.33 eV (29% of the mean size) in rev-vdW-DF2, 0.49 (43%) in r²SCAN+rVV10, 0.33 (29%) in optB88-vdW and 0.29 (25%) in RPBE. In rev-vdW-DF2, all of them were too strong. RPBE's error is mostly that of NH₃ and two alkanes, which it binds too weakly or not at all. In rev-vdW-DF2, 7 differences between them of over 0.2 eV (0.61 on average) were 25% off, and 100% had the right sign. So rev-vdW-DF2 missed our pass mark (0.2 eV and 25%, with differences under 50% off and 85% right in sign). Trends between faces are barely tested. No measured case had a halogen, a precursor or a large ligand, or was on Mo or a compound.", "In all 26 whole reactions that were checked against tabulated enthalpies (of metal halides, carbonyls and RuO₄), all four methods put the way from the gaseous precursor to the film too far uphill, by a mean 1.6 to 1.9 eV a molecule (47% to 57% of the mean size). Their spread doesn't show this error, and how it's shared among the steps is unknown.", "A random 75 early fragments were searched again, about three times as hard and from another seed. In rev-vdW-DF2 that found a state over 0.1 eV lower (3% of a mean formation energy) in 6 of them, by at most 0.8 eV. The larger ones among them had had about 50 to 65 starts on PET-MAD, where later ones have 112."], "formation_energy_eV": {"reaction": "Al(solid) + 2 HF(g) → AlF2* + H2(g)", "rev-vdW-DF2": -4.33, "r²SCAN+rVV10": -4.64, "optB88-vdW": -4.64, "RPBE": -3.75, "range": "0.89 eV, 21% of their mean size (0.31 eV without RPBE)", "signs": "agree"}, "in_rev-vdW-DF2": {"bonded": "Al to 2 Pt", "bonds_to_the_slab_Å": {"Al1–Pt(s)": [2.5, 2.5]}, "own_bonds_Å": {"Al1–F2": 1.67, "Al1–F3": 1.67}, "bader_charge_e": 0.67, "bader_charges_e": {"Al1": 2.38, "F2": -0.86, "F3": -0.86}, "work_function_eV": {"clean": 5.95, "with_it": 6.52}, "d_band_centre_of_the_bonded_atoms_when_clean_eV": -2.18, "largest_move_of_a_slab_atom_Å": 0.08, "wavenumbers_cm-1": "25 62 87 102 159 188 302 722 836", "structure_Å": "Al1 0.00 0.00 2.13; F2 1.42 0.16 3.00; F3 -1.39 -0.16 3.03; Pt(s) 0.14 -1.42 0.07; Pt(s) -0.18 1.41 0.07"}, "run_times": ["a search for a fragment's poses with the learned potential PET-MAD (79 atoms): 335 s on 16 vCPUs (AMD EPYC).", "relaxations with a learned potential, and not DFT (79 atoms): 13 s on one shared H100.", "rev-vdW-DF2 relaxation of a slab, 6 runs (76 to 79 atoms): 60 to 126 s each on 16 vCPUs (AMD EPYC, Intel Xeon).", "rev-vdW-DF2 single point on a slab, with a search for lower electronic states, 3 runs (76 to 79 atoms): 46 to 781 s each on 16 vCPUs (AMD EPYC, Intel Xeon).", "r²SCAN+rVV10 single point on a slab, with a search for lower electronic states, 2 runs (76 to 79 atoms): 166 to 208 s each on 16 vCPUs (AMD EPYC).", "optB88-vdW single point on a slab, with a search for lower electronic states, 2 runs (76 to 79 atoms): 71 to 152 s each on 16 vCPUs (AMD EPYC, Intel Xeon).", "RPBE single point on a slab, with a search for lower electronic states, 2 runs (76 to 79 atoms): 48 to 78 s each on 16 vCPUs (AMD EPYC).", "rev-vdW-DF2 force constants of an adsorbate by finite differences in the DFT code (79 atoms): 468 s on 16 vCPUs (AMD EPYC)."]}